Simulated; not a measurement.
{"formula": "Ce2Si2O7", "space_group": "P2_1/c", "property": "magnetic ground state among collinear orders", "method": {"name": "r²SCAN+U (U = 1 eV on Ce)", "program": "dft", "known_error": "On oxides and halides of Ce and uranium we have tested it on only two measured magnets, which are too few to give its error."}, "notes": ["The moments are spins alone, and a site's is that within a sphere whose radius is about 0.4 of its atom's shortest bond.", "A label such as Ce1 counts that element's sites, in the structure's order.", "A real form can lie above another if it is made at high pressure or temperature. DFT can also misrank two forms, as r²SCAN puts rutile above anatase, and hcp Co above bcc.", "The electrons with a U may settle in several states, and this is the lowest that a search found in this cell. The moment on Ce is the spin alone, without the orbital moment, which opposes the spin and is usually larger.", "In our tests on UO₂, CeO₂ and CeF₃, the gap in r²SCAN+U was about 1 to 3 eV too narrow (against the measured gaps in Chen and Kaltsoyannis, J. Phys. Chem. C 126, 11426, 2022; Lukens et al., Chemical Science, 2023; and Itoh et al., Journal of Luminescence, 2009)."], "caution": "Some of these results are doubtful; see the notes after them.", "values": {"magnetic_order": "ferromagnetic", "kind_of_order_is_decided_in_this_method": false, "net_moment_μB_per_formula_unit": 2.0, "magnetisation_T": 0.15, "site_moments_μB": {"Ce1": 0.95, "Ce2": 0.94}, "list_of_orders": [{"order": "parallel spins", "energy_meV_per_magnetic_atom": 0}, {"order": "spins opposed in 1/4 of the Ce1–Ce2 pairs at 3.95 Å, none of the Ce2–Ce2 pairs at 6.06 Å and half of the Ce1–Ce1 pairs at 7.15 Å", "energy_meV_per_magnetic_atom": 0.0}, {"order": "spins opposed in half of the Ce1–Ce2 pairs at 3.95 Å, none of the Ce2–Ce2 pairs at 6.06 Å and all of the Ce1–Ce1 pairs at 7.15 Å", "energy_meV_per_magnetic_atom": 0.1}, {"order": "spins opposed in all of the Ce1–Ce2 pairs at 3.95 Å, all of the Ce2–Ce2 pairs at 6.06 Å and all of the Ce1–Ce1 pairs at 7.15 Å", "energy_meV_per_magnetic_atom": 0.1}]}, "structure": {"cell": {"a": 5.443, "b": 8.719, "c": 14.157, "beta": 112.32}, "sites": [["Ce", "4e", 0.014, 0.1933, 0.2671], ["Ce", "4e", 0.3319, 0.1073, 0.5895], ["Si", "4e", 0.2532, 0.747, 0.0258], ["Si", "4e", 0.4485, 0.5049, 0.6796], ["O", "4e", 0.0847, 0.6451, 0.079], ["O", "4e", 0.0694, 0.7416, 0.9058], ["O", "4e", 0.2665, 0.0861, 0.7591], ["O", "4e", 0.2691, 0.5269, 0.7488], ["O", "4e", 0.2968, 0.5776, 0.5667], ["O", "4e", 0.4667, 0.156, 0.4465], ["O", "4e", 0.4766, 0.6725, 0.327]], "relaxed_in": "r²SCAN+U (U = 1 eV on Ce)", "starting_structure": "a measured one from the Crystallography Open Database"}, "ground_state": {"method": "r²SCAN+U", "program": "dft", "energy_above_hull_meV_per_atom": 6}, "notes_on_the_results": {"notes": ["By their coarse meshes of k-points, the list's energies can be several meV off.", "The lowest orders that were compared lie within 1 meV per magnetic atom of each other, so in this method the crystal would order only below about 10 K, if at all, unless other pairs of spins couple more strongly.", "The crystal lies 6 meV per atom above another structure of this formula, in space group P4_1.", "The magnetic order is undecided, since the lowest states are too close to rank with confidence. One of them has a net moment of 1.5 μB per formula unit, and the values are for another.", "This is the lowest state found from 53 collinear starts. The list's distances and energies, per Ce, are from rougher runs with fewer k-points, on the structure relaxed from parallel spins. With the full k-points, and relaxed only where that promised a gain, the best other state lies within 0.1 meV per Ce of it. In the rougher runs, an opposed order at +0.1 meV per Ce has a gap in r²SCAN+U that is 0.06 eV wider than parallel spins'. The list leaves out further states, from +0.1 up."]}}